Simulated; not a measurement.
{"film": "TiN", "face": "TiN(100)", "precursor": "Ti(CH3CH(CH3)O)4", "co_reactants": ["(CH3)3CNH2"], "about": "A calculated cycle of thermal atomic layer deposition (ALD), in growth on one face of the film itself, so it says nothing of nucleation on another material. Its values are calculated, and use a measurement only where they say so. The precursor and the process may never have been tried, and volatility wasn't calculated. * marks an adsorbed species, (g) a gas and (s) a solid. Formulas show which atoms are joined, and no multiple bonds.", "caveat": "In rev-vdW-DF2's tests of this slab with Cl, CO and an adatom, a finer k-mesh than the energies' moved an energy of adsorption by up to 0.03 eV (1.4%), a wider cell (where the site was the same) by 0.010 eV (0.5%), and more held layers by 0.12 eV (6.2%), where the percentages are of those energies' mean size. Its low work function can bring the program's warning of density in the vacuum, but 7.5 Å more vacuum moved the energies of NH₃, NH₂ and Br by under 0.001 eV (0.1% of their binding). Vibrations are taken on a rigid slab, so by the reduced mass the stretch of a bond to one of its N, other than H's, can be a quarter or more too low.", "series": ["Thermal ALD on TiN(100) with (CH3)3CNH2, in which the metal's precursor changes", "Thermal ALD on TiN(100) from Ti(CH3CH(CH3)O)4, in which the co-reactant changes", "Thermal ALD from Ti(CH3CH(CH3)O)4 and (CH3)3CNH2, in which the film or its face changes"], "conditions": "Ti(CH3CH(CH3)O)4 at 10 Pa for 2 s, then (CH3)3CNH2 at 100 Pa for 10 s, each followed by 5 s in vacuum.", "method": {"slab": "The slab was cut from the crystal at rev-vdW-DF2's lattice (a = 4.230 Å), and is 6.4 Å thick, with its lowest 50% of atoms held and N and Ti outermost. In rev-vdW-DF2 it had the lowest surface energy of 6 endings with the film's own formula, of 6 low-index faces that aren't polar, each in its smallest cell.", "dft": "Plane-wave PAW DFT in our DFT code. Each adsorbed fragment and each step was calculated alone on a slab about 11 to 14 Å wide. Learned potentials proposed poses and paths, and rev-vdW-DF2 gave the structures and the adsorbates' harmonic vibrations. r²SCAN+rVV10, optB88-vdW and RPBE are single points on those. optB88-vdW is close kin to rev-vdW-DF2, so their agreement shows little. RPBE has no dispersion, and can leave a molecule unbound on those structures, which acts as a false barrier to its landing, so its kinetics means little for bulky precursors.", "network": "The steps were listed by rule: the loss of each ligand, the scissions of small fragments, chosen transfers of H and of ligands, and the ways to volatile products. A step outside that list may be faster. A metal complex or silane that any of our cycles doses is taken only in the pose in which it lands, even where a step makes it on the face. Some have a form that is lower by 0.2 to about 2 eV, so such a step can be far too slow. A larger ligand breaks down only by the one or two routes that a rough search with the learned potential PET-MAD found easiest, and takes H in one order. That choice matters: for one Ru precursor, adding other cycles' carbon fragments cut the growth 7 to 600 times, and the precursor's own deposition thousands of times. On a nitride the metal can also take one NH3, or a fragment of it, which may have fewer H as ligands leave. It keeps that while its other ligands leave in one assumed order. The metal and its N then join a nitride as at a kink, bare or with one adsorbed O, or in the further run with one halogen, and nitrides can grow in every run. No N bridges two adsorbed metal atoms, and the slab's own N can be bonded to, but leaves only by way of the solid. An amine or a hydrazine gives the metal N only by breaking on the face. For crowding, species with only N, H and the metal count as a co-reactant's, whichever reactant brought their N.", "rates": "Harmonic transition-state theory, on the adsorbates' own modes less a saddle's lowest, with those under 50 cm⁻¹ raised to that, and ideal gases with their full entropy. There's no tunnelling, and equivalent paths count once. Diffusion and a molecule's landing in its adsorbed state are assumed to have no barrier. An atom joins or leaves a solid, with no barrier, as a bare adatom. On a flat face a lone one usually lies well above the solid, so the last ligand may leave more easily at a real step or island. A metal atom can also do so with one of the face's O, as at a kink, and in a further run with one halogen. Either can give etching, which may or may not be real. Where DFT's layers of a compound film's own elements, or of Al or Zn, gather into islands, atoms also pass straight between those and the solids, which can speed etching as well as growth, though a step's values are a lone adatom's. Other atoms first have to leave theirs.", "simulation": "Our own mean-field rate equations, with 15 sites a nm² and nothing fitted to measurements, ran from the clean face for up to 100 cycles. Residues can go on building up for thousands, so even a growth that isn't marked as still changing may later fall, or stop. By-products never return, one with a metal, Si or B but no C or H leaves no faster than its vapour pressure in that functional allows (where it isn't also a reactant, and the calculated solids and 100 Pa of O2 can make it up; RPBE's is often many powers of ten above the others', and can give false etching), and the face keeps its structure. In a cycle, residues stay on top and block the face, and a solid that their chemical potentials favour is only noted. The precursor was also run by itself, on the steps that all its cycles on this face share, and once more with its metal's carbides, nitrides, oxides and phosphides free to grow and one atomic layer of the film within reach. Any carbon of its own can also become graphite, with no barrier, in a third such run, and in no other. In those three its own O, and its N except on a nitride, are crowded as its other fragments are. No other solid has a surface of its own, so the model can miss the growth of an oxide that ends a real window. The cycles ended sooner only where they repeated exactly, or were very slow to integrate. Any others are marked as still changing if their deposit varied by over 5% plus 0.005 atoms a nm² in the last 30, unless they swing. A swing's mean can depend on the time steps. The metal and each calculated compound of the film's two elements can grow, with no barrier to nucleation or to mixing, though a bare metal atom reaches a compound only through its pure solid, and one atomic layer of the earlier film can react in each cycle, or in the whole of a reactant's run by itself. Many windows rest on that depth. Bare foreign adatoms that are under 1e-20 a site name no solid, unless the face also holds islands of them, or bare carbon chains.", "crowding": "A fragment's binding weakens as in DFT's layers of it, or of one with the same two or more atoms other than H, and steeply beyond the densest, which a small cell can make too sharp for a large ligand. Any other, and NH3, is raised by the layer's spreading pressure times its van der Waals footprint, and if it's volatile by at most its binding. Any attraction in DFT's layers is left out, unless single atoms gather into islands. A gas with a calculated vapour pressure counts as volatile above 1e-4 Pa, a sharp switch that can itself start or stop the growth. Only this cycle's own layers lend their curves, so another cycle on this face may crowd the same fragment differently. A molecule that may lie on top of the layer takes almost no room, so one that evaporates slowly can pile up past a layer. A metal complex's saddle is raised as its reactants are, and any other by the mean of its two sides. There are no hydrogen bonds between unlike species, so NH3 and H2O are hindered too much. In 5678 of our rev-vdW-DF2 calculations of a fragment or a saddle in a layer of another, made after this rule was chosen, the mean rise was 0.52 eV, and 0.80 eV by this rule, whose mean error was 0.50 eV (77% of the rises' mean size). 40% of those layers were of O, CO, Cl or F, and 75% on pure metals. A full layer can jam, since a step's products need their whole size in it, which can give a false lack of growth. Growth can be very sensitive to those sizes: making one residue 7% smaller cut one cycle's a hundredfold, and giving fragments that differ only in H their own sizes, in place of one, moved some onsets by over 200 K, in several functionals alike. The model also assumes that H crowds only H, that bare metal atoms crowd only each other, that a co-reactant's own O, N, halogen, Si, B, Al or Zn species crowd only each other (but for O beside a halide or oxide precursor), and that all the rest crowd each other. In DFT's layers those groups do crowd each other. The assumption stands in for a real layer's defects and for reactions on top of it, so the groups' amounts can add up to more than a real face holds. One further run has a single group. Where a layer was calculated in two cells, and its lone fragment binds more strongly in the wider one than in the narrower, that gain is left out, as is any smaller repulsion."}, "checks_against_measurements": ["This model missed our pass mark against published processes (70% of each outcome right, and temperatures within 50 K, better than guessing their median and 75% in order). So did an earlier version, whose cases guided its changes. It ran at its own doses, on flat faces, and is fitted to no case, but wasn't built blind to any. Growth counted, self-limited or not, at any temperature that the paper tried, unless one foreign solid stayed favoured. The figures are rev-vdW-DF2's. Its new cases are too few for a pass. Of 6 processes that grew the metal, it grew it in 3, but all of those are just old cases with one more dose. In 6 that grew an oxide or a nitride, it grew no metal, but nothing else either. For 7 precursors, its temperatures of decomposition were a mean 219 K from the published ones (42% of the absolute temperature; +162 K with its sign), or 120 K (23%; +40 K) if their carbon can become graphite, against 85 K for guessing their median. Many of the published ones are only upper bounds, and one is disputed. On the old cases, which are no test of the changes, it grew the metal in 19 of the 24 that did (RPBE in 4, and rev-vdW-DF2 in 2 if every adsorbate crowds every other), and wrongly in 3 of the 11 that didn't. It was off by 78 K (16%; +58 K) in 18 lowest reported temperatures of growth, against 47 K for guessing, and by 267 K (50%; +255 K) in 8 of decomposition, or 126 K (24%; +37 K) with graphite, against 86 K. Temperatures outside 50 to 650 °C count as those ends, and without graphite 9 of the 15 precursors didn't decompose below 650 °C. Most of the processes that grew the metal burn the ligands of Ru, Rh or Ir, and none confirms the model's growth from a chloride, or of a silicide or an aluminide.", "The model also missed our pass mark on published processes for Co, Cu, Ni, Pt, W and four nitrides, with no silicide or aluminide among them. They were listed beforehand, but the model was then changed after runs on closely related cycles, and a few weren't calculated. In rev-vdW-DF2 it grew the metal in 13 of 15 that did (7 if every adsorbate crowds every other, and 4 in RPBE), though two of those were only a Cu precursor's own decomposition. The count stayed at 13 until more of nitrogen's steps were added, which made it 14, but that came after these results had been seen, so the gain is no test. It grew the metal in just 2 of 12 more that had been set aside as poorer tests. It grew a conducting nitride in 2 of 10 that did, and only from 450 °C. Of 28 that gave an oxide, another nitride or nothing, it wrongly grew the conductor in 11 (4 with that crowding), and nothing in 14. With O₂ or O₃ as the only co-reactant, all 12 processes of Co, Cu, Ni and W really gave oxides, but it gave the metal in 7. It was off by a mean 122 K (23% of the absolute temperature; +89 K with its sign) in 11 lowest reported temperatures of growth, most of all on the nitrides, against 79 K for guessing their median. In 11 temperatures of decomposition, many only bounds and none on Cu or Ni, it was off by 264 K (51%; +264 K), or 135 K (26%; +84 K) with graphite, against 66 K. Those figures count as 650 °C the 2 that didn't grow below that, and the 7 that didn't decompose (1 with graphite).", "Against the tabulated enthalpies of 26 whole reactions of 12 precursors (halides, carbonyls and RuO₄), for each molecule of precursor, the mean absolute error was 1.57 eV (47% of the mean size) in rev-vdW-DF2, 1.59 (47%) in r²SCAN+rVV10, 1.94 (57%) in optB88-vdW and 1.76 (52%) in RPBE. Every one was too far uphill in every method, so the methods' spread doesn't show this error. VASP repeated three of them in all but RPBE, and was a further 0.05 to 0.36 eV uphill (2% to 13% of the error). In rev-vdW-DF2, 93 differences between them of over 0.3 eV (5.1 on average) were 15% off, and 95% had the right sign. So rev-vdW-DF2 missed our pass mark (0.5 eV and 15%). For 3 that burn two precursors' ligands, the mean absolute error was 5.53 eV (8.9% of the mean size) in rev-vdW-DF2, 4.46 (7.1%) in r²SCAN+rVV10, 5.67 (9.1%) in optB88-vdW and 4.88 (7.8%) in RPBE. So rev-vdW-DF2 missed our pass mark (the same).", "Against 15 barriers of small molecules on Ru, Rh, Ir and NiAl, derived from measurements (three are those of functionals that match molecular beams, one of them RPBE), the mean absolute error was 0.41 eV (46% of the mean size) in rev-vdW-DF2, 0.50 (55%) in r²SCAN+rVV10, 0.35 (39%) in optB88-vdW and 0.16 (18%) in RPBE. On average rev-vdW-DF2 put the 7 from the gas 0.56 eV (77%) too low, the 5 splittings on the surface 0.29 eV (31%) too low and the 3 recombinations 0.28 eV (22%) too high. In rev-vdW-DF2, 29 differences between them of over 0.2 eV (0.87 on average) were 58% off, and 86% had the right sign. So rev-vdW-DF2 missed our pass mark (0.2 eV and 25%, with differences under 50% off and 85% right in sign). RPBE met it. Trends between faces are barely tested. No measured case had a halogen, a precursor or a large ligand, or was on Mo or a silicide.", "Against 9 binding energies of H, O and small molecules on Ru, Rh and Ir, derived from measurements, the mean absolute error was 0.33 eV (29% of the mean size) in rev-vdW-DF2, 0.49 (43%) in r²SCAN+rVV10, 0.33 (29%) in optB88-vdW and 0.29 (25%) in RPBE. In rev-vdW-DF2, all of them were too strong. RPBE's error is mostly that of NH₃ and two alkanes, which it binds too weakly or not at all. In rev-vdW-DF2, 7 differences between them of over 0.2 eV (0.61 on average) were 25% off, and 100% had the right sign. So rev-vdW-DF2 missed our pass mark (0.2 eV and 25%, with differences under 50% off and 85% right in sign). Trends between faces are barely tested. No measured case had a halogen, a precursor or a large ligand, or was on Mo or a compound."], "this_network": {"fragments": 126, "steps": {"with a saddle": 240, "with no saddle on their lowest proposed path": 5, "with an estimated top": 3}, "layers": 18}, "how_steps_are_given": "Each functional's list is the reaction energy and the barrier (electronic, in eV), and log10 of the rate constant per second at 200, 300 and 400 °C. All are for the bare face, and count from reactants that lie apart, so crowding changes them. A rate is the constant times each reactant's coverage, and a landing's is for one site at its dose's pressure. The bonds and the prefactor are rev-vdW-DF2's, and the prefactor goes with the electronic barrier at 300 °C. The lists of fastest steps rank only scissions, chosen transfers and desorption, and not additions or most other reverse steps, which may be faster.", "cycle": {"simulation": "rev-vdW-DF2's at 475 °C", "outcome": "self-limited growth, off the film's composition, with solid TiC favoured; the precursor by itself deposits more if its residues can form TiO", "its last cycle's balance for each Ti atom, to two figures, without traces but with side reactions, which an endless supply of gas can make huge": "Ti(CH3CH(CH3)O)4(g) + 17 (CH3)3CNH2(g) → Ti(s) + 0.29 CH3C(CH2)CH3(g) + 16 CH3C(CH3)NH(g) + 3 CH3C(CH3)O(g) + 0.35 CH3CH2CH3(g) + 0.66 CH3CHCH2(g) + 8.5 H2(g) + 16 CH3(g) + 0.64 CH4(g) + 0.29 NH3(g) + H2O(g)", "route": "One closed route along that cycle's net flows, for one unit of Ti. Others run beside it, so its net reaction needn't be the balance. On balance this route takes up no (CH3)3CNH2.", "net": {"reaction": "Ti(CH3CH(CH3)O)4(g) → Ti(s) + 3 CH3C(CH3)O(g) + CH3CH2CH3(g) + H2O(g)", "electronic energy, and free energy at 200, 300 and 400 °C with each gas at 1 bar, in eV": {"rev-vdW-DF2": [5.7, 2.18, 1.51, 0.86], "r²SCAN+rVV10": [6.13, 2.61, 1.95, 1.29], "optB88-vdW": [5.97, 2.46, 1.79, 1.13], "RPBE": [4.38, 0.86, 0.2, -0.46]}, "agreement": "The functionals agree on the sign at 300 °C, where they differ by up to 1.75 eV, or 128% of its mean size.", "by_other_methods": {"about": "Enthalpy at 298 K, partly from measurement. The gases and the solid's free atoms are in each method, in Gaussians, with rev-vdW-DF2's vibrations. The atoms condense by their elements' measured enthalpies of sublimation (CRC Handbook, 2000), and a compound forms from its elements in rev-vdW-DF2. It has no spin–orbit coupling, whose lowering of a heavy atom would put deposition further downhill. No rate or simulation uses it. Against the tabulated enthalpies of 12 reductions of gaseous halides and oxides by H₂, the mean absolute error was 0.46 eV (20% of the mean size) in ωB97M-V, 0.55 (23%) in ωB97M(2) and 0.35 (15%) in CCSD(T). So ωB97M-V missed our pass mark (0.5 eV and 15%). On the 26 reactions by which the slabs' methods were checked, the mean absolute error was 0.72 eV (21% of the mean size) in ωB97M-V, 0.85 (25%) in ωB97M(2) and 0.32 (9.4%) in CCSD(T). On the 3 that burn ligands, the mean absolute error was 1.68 eV (2.7% of the mean size) in ωB97M-V, 1.68 (2.7%) in ωB97M(2) and 0.32 (2.1%) in CCSD(T) (on the 1 that gave a value). No scored case had Rh or Ir.", "enthalpy_at_25_°C_eV": {"ωB97M-V": 4.62, "ωB97M(2)": 5.06}}}, "doses": [{"dose": "Ti(CH3CH(CH3)O)4", "sum": "Ti(CH3CH(CH3)O)4(g) → TiO(CH3CH(CH3)O)2* + CH3C(CH3)O(g) + CH3CH2CH3(g)", "steps": [{"step": "Ti(CH3CH(CH3)O)4(g) → Ti(CH3CH(CH3)O)4*", "rev-vdW-DF2": [-3.91, 0.0, 3.7, 3.6, 3.6], "r²SCAN+rVV10": [-4.61, 0.0, 3.7, 3.6, 3.6], "optB88-vdW": [-4.37, 0.0, 3.7, 3.6, 3.6], "RPBE": [-0.33, 0.0, -3.4, -3.9, -4.2]}, {"step": "Ti(CH3CH(CH3)O)4* → TiO(CH3CH(CH3)O)3* + CH3CHCH3*", "rev-vdW-DF2": [-0.27, 1.17, 2.6, 4.6, 6.0], "r²SCAN+rVV10": [-0.52, 1.16, 2.7, 4.6, 6.0], "optB88-vdW": [-0.32, 1.12, 3.0, 5.0, 6.3], "RPBE": [-0.64, 1.14, 2.9, 4.8, 6.2], "bonds_at_the_saddle": "C–O 2.09 Å", "log10_prefactor": 14.8}, {"step": "TiO(CH3CH(CH3)O)3* → TiO(CH3CH(CH3)O)2* + CH3CH(CH3)O*", "rev-vdW-DF2": [0.92, 1.43, -2.2, 0.4, 2.3], "r²SCAN+rVV10": [1.03, 1.54, -3.3, -0.5, 1.5], "optB88-vdW": [0.98, 1.42, -2.1, 0.5, 2.3], "RPBE": [0.32, 1.35, -1.4, 1.1, 2.9], "bonds_at_the_saddle": "Ti–O 3.60 Å", "log10_prefactor": 13.0}, {"step": "CH3CH(CH3)O* → CH3C(CH3)O* + H*", "rev-vdW-DF2": [1.31, 1.33, 0.1, 2.3, 3.9], "r²SCAN+rVV10": [1.14, 1.38, 0.2, 2.6, 4.3], "optB88-vdW": [1.21, 1.32, 0.9, 3.2, 4.7], "RPBE": [1.56, 1.56, -2.5, 0.2, 2.1], "bonds_at_the_saddle": "C–H 2.51 Å", "log10_prefactor": 14.1}, {"step": "CH3C(CH3)O* → CH3C(CH3)O(g)", "rev-vdW-DF2": [0.96, 0.96, 8.7, 10.4, 11.5], "r²SCAN+rVV10": [1.32, 1.32, 4.9, 7.2, 8.8], "optB88-vdW": [1.14, 1.14, 6.7, 8.8, 10.1], "RPBE": [-0.02, 0.0, 13.0, 13.1, 13.1], "log10_prefactor": 18.8}, {"step": "CH3CHCH3* + H* → CH3CH2CH3*", "rev-vdW-DF2": [-1.07, 0.38, 8.1, 8.9, 9.5], "r²SCAN+rVV10": [-0.82, 0.6, 5.8, 7.0, 7.9], "optB88-vdW": [-0.97, 0.55, 6.4, 7.5, 8.3], "RPBE": [-1.31, 0.48, 7.1, 8.1, 8.8], "bonds_at_the_saddle": "C–H 1.65 Å", "log10_prefactor": 12.3}, {"step": "CH3CH2CH3* → CH3CH2CH3(g)", "rev-vdW-DF2": [0.35, 0.35, 12.1, 12.6, 12.9], "r²SCAN+rVV10": [0.43, 0.43, 11.3, 11.9, 12.3], "optB88-vdW": [0.45, 0.45, 11.1, 11.7, 12.2], "RPBE": [-0.23, 0.0, 13.0, 13.1, 13.1], "log10_prefactor": 15.7}]}, {"dose": "(CH3)3CNH2", "sum": "TiO(CH3CH(CH3)O)2* → Ti(s) + 2 CH3C(CH3)O(g) + H2O(g)", "steps": [{"step": "TiO(CH3CH(CH3)O)2* → TiO(CH3CH(CH3)O)* + CH3CH(CH3)O*", "rev-vdW-DF2": [1.24, 1.98, -8.4, -4.7, -2.2], "r²SCAN+rVV10": [1.2, 1.98, -8.4, -4.7, -2.2], "optB88-vdW": [1.21, 1.92, -7.8, -4.2, -1.8], "RPBE": [1.07, 2.05, -9.1, -5.3, -2.7], "bonds_at_the_saddle": "Ti–O 3.40 Å", "log10_prefactor": 12.7}, {"step": "TiO(CH3CH(CH3)O)* → TiO* + CH3CH(CH3)O*", "rev-vdW-DF2": [1.43, 1.85, -6.8, -3.4, -1.0], "r²SCAN+rVV10": [1.52, 1.96, -7.9, -4.3, -1.7], "optB88-vdW": [1.43, 1.86, -6.8, -3.4, -1.0], "RPBE": [1.29, 1.83, -6.6, -3.2, -0.8], "bonds_at_the_saddle": "Ti–O 3.62 Å", "log10_prefactor": 12.9}, {"step": "CH3CH(CH3)O* → CH3C(CH3)O* + H*", "times": "2", "values": "as above"}, {"step": "CH3C(CH3)O* → CH3C(CH3)O(g)", "times": "2", "values": "as above"}, {"step": "TiO* → Ti(s) + O*, as at a kink, with no saddle by assumption", "reaction_energy_eV": {"rev-vdW-DF2": 0.08, "r²SCAN+rVV10": -0.1, "optB88-vdW": 0.05, "RPBE": -0.38}}, {"step": "H* + O* → OH*", "rev-vdW-DF2": [-0.56, 0.53, 6.8, 7.8, 8.5], "r²SCAN+rVV10": [-0.41, 0.72, 4.7, 6.1, 7.0], "optB88-vdW": [-0.42, 0.71, 4.9, 6.2, 7.2], "RPBE": [-0.41, 0.74, 4.5, 5.9, 6.9], "bonds_at_the_saddle": "O–H 1.34 Å", "log10_prefactor": 12.4}, {"step": "OH* + H* → H2O*", "rev-vdW-DF2": [0.07, 0.48, 6.6, 7.6, 8.2], "r²SCAN+rVV10": [0.32, 0.71, 4.2, 5.6, 6.6], "optB88-vdW": [0.23, 0.66, 4.8, 6.1, 7.0], "RPBE": [0.17, 0.63, 5.0, 6.3, 7.1], "bonds_at_the_saddle": "O–H 1.31 Å", "log10_prefactor": 11.8}, {"step": "H2O* → H2O(g)", "rev-vdW-DF2": [0.61, 0.61, 9.5, 10.4, 11.1], "r²SCAN+rVV10": [0.72, 0.72, 8.4, 9.5, 10.3], "optB88-vdW": [0.64, 0.64, 9.2, 10.2, 10.8], "RPBE": [0.19, 0.19, 13.0, 13.1, 13.1], "log10_prefactor": 15.8}]}]}, "competing_reactions": {"fastest_steps_of_each_reactant_and_ligand": {"Ti(CH3CH(CH3)O)4*": [{"step": "Ti(CH3CH(CH3)O)4* → TiO(CH3CH(CH3)O)3* + CH3CHCH3*", "values": "as above"}, {"step": "Ti(CH3CH(CH3)O)4* → Ti(CH3CH(CH3)O)3* + CH3CH(CH3)O*", "rev-vdW-DF2": [1.26, 1.59, -2.9, 0.0, 2.0], "r²SCAN+rVV10": [1.48, 1.73, -4.4, -1.2, 1.0], "optB88-vdW": [1.37, 1.6, -3.1, -0.1, 1.9], "RPBE": [0.16, 1.29, 0.2, 2.6, 4.2], "bonds_at_the_saddle": "Ti–O 3.66 Å", "log10_prefactor": 13.9}, {"step": "Ti(CH3CH(CH3)O)4* + H* → Ti(CH3CH(CH3)O)3* + CH3CH(CH3)OH*", "note": "Its top is the highest of several saddles.", "rev-vdW-DF2": [1.48, 1.64, -4.9, -1.5, 0.8], "r²SCAN+rVV10": [1.95, 2.01, -8.8, -4.8, -2.0], "optB88-vdW": [1.73, 1.78, -6.4, -2.8, -0.2], "RPBE": [0.42, 1.14, 0.4, 2.9, 4.5], "bonds_at_the_saddle": "Ti–O 3.91 Å, O–H 0.99 Å", "log10_prefactor": 12.9}, {"step": "Ti(CH3CH(CH3)O)4* → Ti(CH3CH(CH3)O)4(g)", "rev-vdW-DF2": [3.91, 3.91, -18.0, -10.8, -5.8], "r²SCAN+rVV10": [4.61, 4.61, -25.4, -16.9, -11.0], "optB88-vdW": [4.37, 4.37, -22.9, -14.9, -9.3], "RPBE": [0.33, 0.33, 13.0, 13.1, 13.1], "log10_prefactor": 23.6}], "(CH3)3CNH2*": [{"step": "(CH3)3CNH2* → (CH3)3CNH2(g)", "rev-vdW-DF2": [1.07, 1.07, 6.6, 8.4, 9.6], "r²SCAN+rVV10": [1.21, 1.21, 5.1, 7.2, 8.6], "optB88-vdW": [1.19, 1.19, 5.3, 7.3, 8.7], "RPBE": [0.1, 0.1, 13.0, 13.1, 13.1], "log10_prefactor": 17.8}, {"step": "(CH3)3CNH2* → (CH3)3CNH* + H*", "rev-vdW-DF2": [0.73, 1.05, 2.9, 4.6, 5.8], "r²SCAN+rVV10": [0.51, 1.03, 3.1, 4.8, 5.9], "optB88-vdW": [0.6, 1.09, 2.6, 4.3, 5.5], "RPBE": [0.65, 1.14, 2.0, 3.8, 5.1], "bonds_at_the_saddle": "N–H 1.52 Å", "log10_prefactor": 13.9}, {"step": "(CH3)3CNH2* → CH3C(CH2)(CH3)NH2* + H*", "rev-vdW-DF2": [0.9, 1.36, -1.2, 1.1, 2.7], "r²SCAN+rVV10": [0.66, 1.35, -1.1, 1.2, 2.8], "optB88-vdW": [0.79, 1.42, -1.9, 0.5, 2.2], "RPBE": [1.0, 1.6, -3.7, -1.0, 0.9], "bonds_at_the_saddle": "C–H 1.58 Å", "log10_prefactor": 13.0}], "CH3CH(CH3)O*": [{"step": "CH3CH(CH3)O* → CH3C(CH3)O* + H*", "values": "as above"}, {"step": "CH3CH(CH3)O* → CH3CHCH3* + O*", "rev-vdW-DF2": [0.35, 1.81, -4.0, -0.8, 1.5], "r²SCAN+rVV10": [0.13, 1.75, -3.4, -0.3, 2.0], "optB88-vdW": [0.2, 1.7, -2.9, 0.1, 2.3], "RPBE": [0.31, 1.56, -1.4, 1.4, 3.4], "bonds_at_the_saddle": "C–O 2.30 Å", "log10_prefactor": 15.1}]}, "the_precursor_alone": {"about": "One dose and purge of the precursor on the clean face at 400 °C, in rev-vdW-DF2's simulation.", "gases_given_off_less_taken_up_per_nm2": {"Ti(CH3CH(CH3)O)4(g)": -1.8, "CH3C(CH3)O(g)": 1.7, "CH3CHCH2(g)": 1.0, "H2(g)": 1.0, "CH3CH2CH3(g)": 0.71, "CH3CH(CH3)OH(g)": 0.031}, "left_on_each_nm2": {"TiO(CH3CH(CH3)O)2*": 1.7}, "one_of_its_routes": "Ti(CH3CH(CH3)O)4(g) → TiO(CH3CH(CH3)O)2* + CH3C(CH3)O(g) + CH3CH2CH3(g)", "steps": [{"step": "Ti(CH3CH(CH3)O)4(g) → Ti(CH3CH(CH3)O)4*", "values": "as above"}, {"step": "Ti(CH3CH(CH3)O)4* → TiO(CH3CH(CH3)O)3* + CH3CHCH3*", "values": "as above"}, {"step": "TiO(CH3CH(CH3)O)3* → TiO(CH3CH(CH3)O)2* + CH3CH(CH3)O*", "values": "as above"}, {"step": "CH3CH(CH3)O* → CH3C(CH3)O* + H*", "values": "as above"}, {"step": "CH3C(CH3)O* → CH3C(CH3)O(g)", "values": "as above"}, {"step": "CH3CHCH3* + H* → CH3CH2CH3*", "values": "as above"}, {"step": "CH3CH2CH3* → CH3CH2CH3(g)", "values": "as above"}]}, "by_thermodynamics": {"about": "Each reactant's most favourable overall reaction by itself or with the film, whatever its rate, among the calculated solids and this network's gases, by rev-vdW-DF2's free energy at 300 °C.", "Ti(CH3CH(CH3)O)4": {"reaction": "TiN(s) + Ti(CH3CH(CH3)O)4(g) → 2 TiO2(s) + 5 C(s) + 1/2 N2(g) + 7 CH4(g)", "electronic energy, and free energy at 200, 300 and 400 °C with each gas at 1 bar, in eV": {"rev-vdW-DF2": [-5.05, -9.42, -10.19, -10.95], "r²SCAN+rVV10": [-5.59, -9.96, -10.73, -11.49], "optB88-vdW": [-5.42, -9.79, -10.56, -11.32], "RPBE": [-4.94, -9.31, -10.08, -10.84]}, "agreement": "The functionals agree on the sign at 300 °C, where they differ by up to 0.65 eV, or 6% of its mean size."}, "(CH3)3CNH2": {"reaction": "(CH3)3CNH2(g) → 5/4 C(s) + 1/2 N2(g) + 11/4 CH4(g)", "electronic energy, and free energy at 200, 300 and 400 °C with each gas at 1 bar, in eV": {"rev-vdW-DF2": [-0.53, -2.19, -2.48, -2.77], "r²SCAN+rVV10": [-0.49, -2.15, -2.44, -2.73], "optB88-vdW": [-0.62, -2.29, -2.58, -2.87], "RPBE": [-0.92, -2.58, -2.88, -3.17]}, "agreement": "The functionals agree on the sign at 300 °C, where they differ by up to 0.44 eV, or 17% of its mean size."}}, "decomposition_in_the_gas": {"method": "Single points in Gaussian bases in our DFT code, on PBE0-D3(BJ) structures, for the single steps that a search with the learned potential OrbMol-v2 found likeliest. Saddles have transition-state theory's rates, and bonds that break without one a ceiling, from rejoining at every collision. The rates are for 10 Pa of the vapour in 100 Pa of N2, and are forward ones alone, so less is lost where the products rejoin. Surfaces, chains and routes of several steps aren't counted, and can be far faster. Against 5 measured rates of silanes' and aluminium alkyls' eliminations at high pressure, the rates were off by a mean factor of 18.1 in ωB97M-V, 19.8 in PBE0-D3(BJ) and 86.0 in r²SCAN-D4. As free-energy barriers, in ωB97M-V, 8 differences between them of over 0.2 eV (0.68 on average) were 29% off, and 100% had the right sign. So ωB97M-V missed our pass mark (tenfold, with differences under 50% off and 85% right in sign). No transition metal's rate was checked, nor the slowing at low pressure. These rates aren't in the simulation.", "Ti(CH3CH(CH3)O)4": {"fastest_at_400_°C": "Ti(CH3CH(CH3)O)4 → TiH(CH3CH(CH3)O)3 + CH3C(CH3)O", "log10 of the calculated channels' forward rate per second at 200, 300 and 400 °C": {"ωB97M-V": [-7.2, -3.5, -0.9], "PBE0-D3(BJ)": [-8.4, -4.5, -1.8], "r²SCAN-D4": [-7.6, -3.8, -1.2], "ωB97M(2)": [-7.8, -4.0, -1.3]}}, "(CH3)3CNH2": {"fastest_at_400_°C": "(CH3)3CNH2 → CH3C(CH3)NH2 + CH3", "log10 of a ceiling on the calculated channels' forward rate per second at 200, 300 and 400 °C": {"ωB97M-V": [-17.9, -11.6, -7.0], "PBE0-D3(BJ)": [-16.1, -9.9, -5.6], "r²SCAN-D4": [-13.8, -7.9, -3.9], "ωB97M(2)": [-18.6, -12.3, -7.6], "CCSD(T)": [-18.3, -11.8, -7.1]}}}}, "simulated_growth": {"about": "Simulated every 25 °C. Growth is the metal's atoms a nm² in the last cycle, and counts from 0.15. It's unlimited, as in chemical vapour deposition, if it's over 30 or if a dose of the precursor by itself still deposits over a quarter as much after 200 to 1,900 s of it, on the shared steps, which lack any traps or routes that this cycle's add. That deposit may then still be changing, by tenfold or more. What one reactant deposits otherwise is named at about that share, and etching is a net loss of the metal. Such rates assume an endless supply of gas. Self-limited growth needn't be saturated, since the cycle may clear the residues that stop a reactant by itself. A window is where growth is self-limited, the metal's share of the deposit is within 9 at.% of the film's, the precursor doesn't go on depositing with its residues, and no foreign solid is named. One is named only if it's favoured at the end of every dose (in unlimited growth, of the precursor's), among the elements and the incomplete set of compounds, nearly all binary, that were calculated. The face also has to hold over one atom a nm² of each of its foreign elements, even if only in whole ligands, so a solid may be favoured within a window too. Of several, the one that gains most for each of its atoms is named, though another may be more stable. All four functionals put every checked deposition from a halide, a carbonyl or RuO4 too far uphill, by about half of its enthalpy's mean size, so a lack of growth, or etching, may be false even where they agree.", "doubt": "On a nitride the model has only some of the states through which a real cycle may run, and the metal has to lose its halogens and organic ligands before it joins the film. That can decide the outcome, so a lack of growth may be false. In rev-vdW-DF2 a deposit of another composition grows at 475 to 650 °C, which doesn't count as the film. At 475 °C the solids gain 0 N for each Ti. Any metal from the precursor by itself grows at this compound face's rates, though it would soon cover the face, so such growth may be false. The precursor's carbon has no sink in the model's main runs, so any that stays shuts the face, and limits the growth by assumption. A lack of deposition by the precursor alone, or a window's upper end, is therefore no sign that it's stable. In the other limit, if its carbon can also become graphite with no barrier, which may be too easy, the precursor alone first goes on depositing at 450 °C in rev-vdW-DF2. Only bare C atoms and chains become graphite, so any other fragments can jam the face, and delay that by over 100 K.", "rev-vdW-DF2": {"°C": [100, 150, 200, 250, 300, 350, 400], "Ti in a cycle": [0, 0, 0, 0, 0, 0, 0], "N in a cycle": [0, 0, 0, 0, 0, 0, 0], "Ti from the precursor alone, with no sink for its carbon": [0, 0, 0, 0, 0, 0, 0], "Ti from the precursor alone, if its residues can form solids, and its carbon graphite, with no barrier": [0, 0, 0, 0, 0, 0, 0], "C left in broken ligands by its first dose": [0.91, 0, 0, 0, 0, 0, 0], "at_400_°C_where_the_cycles_give_no_growth": {"left_on_each_nm2": {"TiO(CH3CH(CH3)O)2*": 1.9, "Ti*": 0.26, "TiO(CH3CH(CH3)O)*": 0.06}, "most_limiting_step": "CH3CH(CH3)O* → CH3C(CH3)O* + H*, in the dose and purge of (CH3)3CNH2. Its barrier on the bare face is 1.33 eV. Made ten times faster both ways, it raises the growth a few cycles later from 0.00036 to 0.0096, the most of 14 tried that pile up no residue. Over the last 20 of 200 more cycles the mean growth is 0.018 with that haste, and 0.00048 without."}}, "r²SCAN+rVV10": {"°C": [100, 150, 200, 250, 300, 350, 400], "Ti in a cycle": [0, 0, 0, 0, 0, 0, 0], "N in a cycle": [0, 0, 0, 0, 0, 0, 0], "Ti from the precursor alone, with no sink for its carbon": [0, 0, 0, 0, 0, 0, 0], "Ti from the precursor alone, if its residues can form solids, and its carbon graphite, with no barrier": [0, 0, 0, 0, 0, 0, 0], "C left in broken ligands by its first dose": [2.5, 0, 0, 0, 0, 0, 0], "at_400_°C_where_the_cycles_give_no_growth": {"left_on_each_nm2": {"TiO(CH3CH(CH3)O)2*": 1.9, "Ti*": 0.47, "TiO(CH3CH(CH3)O)*": 0.059}, "most_limiting_step": "OH* + H* → H2O*, in the dose and purge of (CH3)3CNH2. Its barrier on the bare face is 0.71 eV. Made ten times faster both ways, it raises the growth a few cycles later from 0.00013 to 0.00025, the most of 14 tried that pile up no residue. Over the last 20 of 200 more cycles the mean growth is 0.00035 with that haste, and 0.00014 without."}}, "optB88-vdW": {"°C": [100, 150, 200, 250, 300, 350, 400], "Ti in a cycle": [0, 0, 0, 0, 0, 0, 0], "N in a cycle": [0, 0, 0, 0, 0, 0, 0], "Ti from the precursor alone, with no sink for its carbon": [0, 0, 0, 0, 0, 0, 0], "Ti from the precursor alone, if its residues can form solids, and its carbon graphite, with no barrier": [0, 0, 0, 0, 0, 0, 0.018], "C left in broken ligands by its first dose": [0.13, 0, 0, 0, 0, 0, 0], "at_400_°C_where_the_cycles_give_no_growth": {"left_on_each_nm2": {"TiO(CH3CH(CH3)O)2*": 1.8, "Ti*": 0.46, "TiO(CH3CH(CH3)O)*": 0.21}, "most_limiting_step": "CH3CH(CH3)O* → CH3C(CH3)O* + H*, in the dose and purge of (CH3)3CNH2. Its barrier on the bare face is 1.32 eV. Made ten times faster both ways, it raises the growth a few cycles later from 0.0011 to 0.075, the most of 14 tried that pile up no residue. Over the last 20 of 200 more cycles the mean growth is 0.092 with that haste, and 0.0022 without."}}, "RPBE": {"°C": [100, 150, 200, 250, 300, 350, 400], "Ti in a cycle": [0, 0, 0, 0, 0, 0, 0], "N in a cycle": [0, 0, 0, 0, 0, 0, 0], "Ti from the precursor alone, with no sink for its carbon": [0, 0, 0, 0, 0, 0, 0], "Ti from the precursor alone, if its residues can form solids, and its carbon graphite, with no barrier": [0, 0, 0, 0, 0, 0, 0], "C left in broken ligands by its first dose": [0, 0, 0, 0, 0, 0, 0], "at_400_°C_where_the_cycles_give_no_growth": {"left_on_each_nm2": {}}}, "rev-vdW-DF2, if every adsorbate crowds every other": {"50 to 150 °C": "no growth of TiN", "175 °C": "no growth of TiN, with solid C favoured", "200 to 225 °C": "no growth of TiN", "250 °C": "no growth of TiN, with solid Ti4O7 favoured", "275 °C": "no growth of TiN, with solid Ti5O9 favoured", "300 to 450 °C": "no growth of TiN, with solid Ti4O7 favoured", "475 to 525 °C": "no growth of TiN, with solid Ti4O7 favoured; the precursor by itself deposits more if its residues can form TiO", "550 °C": "self-limited growth, off the film's composition, with solid TiC favoured; the precursor by itself deposits more if its residues can form TiO", "575 °C": "self-limited growth, off the film's composition; the precursor by itself deposits more if its residues can form TiO", "600 to 625 °C": "unlimited growth, off the film's composition, with solid Ti2O3 favoured; the precursor by itself deposits more if its residues can form TiO"}}, "one_simulated_cycle": {"about": "Cycle 100 of rev-vdW-DF2's simulation at 475 °C, on each nm². Only the largest amounts are given.", "doses": [{"dose": "Ti(CH3CH(CH3)O)4", "gases_given_off_less_taken_up": {"Ti(CH3CH(CH3)O)4(g)": -0.31, "CH3C(CH3)O(g)": 0.25, "CH3CHCH2(g)": 0.2, "H2(g)": 0.15, "CH3CH2CH3(g)": 0.11, "H2O(g)": 0.022}, "left_after_its_purge": {"TiO(CH3CH(CH3)O)2*": 1.6, "Ti*": 1.3, "TiO(CH3CH(CH3)O)*": 0.42}, "change_in_solids": {}}, {"dose": "(CH3)3CNH2", "gases_given_off_less_taken_up": {"(CH3)3CNH2(g)": -5.2, "CH3C(CH3)NH(g)": 5.1, "CH3(g)": 4.9, "H2(g)": 2.5, "CH3C(CH3)O(g)": 0.69, "H2O(g)": 0.29, "CH4(g)": 0.2}, "left_after_its_purge": {"Ti*": 1.3, "TiO(CH3CH(CH3)O)2*": 1.2, "TiO(CH3CH(CH3)O)*": 0.51}, "change_in_solids": {"Ti(s)": 0.29}}]}, "simulated_window_up_to_400_°C": {"rev-vdW-DF2": "none", "r²SCAN+rVV10": "none", "optB88-vdW": "none", "RPBE": "none", "agreement": "No functional has one.", "rev-vdW-DF2, if every adsorbate crowds every other": "none"}}